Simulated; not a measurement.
{"material": "amorphous B₄₆Si₃₁Zr₂₃ oxide", "family": "silicate glasses and oxynitrides", "design": {"base": "B", "second": "Si", "second_percent": 31, "third": "Zr", "third_percent": 23, "fourth": null, "fourth_percent": 0, "nitrogen": 0}, "nominal_atomic_percent": {"B": 16.61, "O": 63.9, "Si": 11.19, "Zr": 8.3}, "method": "The learned potential PET-MAD-S 1.6 cooled 6 melts of about 97 atoms (starting temperature 4100 to 4400 K) at 110 to 120 K/ps, with its pressure corrected to DFT's, to 45% of their starting temperature, and then to 300 K in a few ps. r²SCAN+rVV10 then relaxed each glass's atoms and volume at 0 K. Springs kept the hot anions from pairing. So fast a quench leaves more disorder than a real glass has, and the composition may really crystallise or unmix. VASP then calculated the cells in r²SCAN+rVV10 at one k-point, without spin. A cell counts as relaxed if no force is over 0.15 eV/Å. A learned potential proposes how the ions follow a strain or a field, and directions in which it slides are pinned. That can leave one cell's modulus a fifth too high. The moduli are Voigt's averages, an upper bound. Neighbours are counted within 1.32 times the cation's usual distance to its three nearest anions, and their means are over the cations. The mean bond length averages each kind of bond's median. The formation energy is from the elements' crystals and molecules, whose runs had their own cutoff and k-meshes, with no correction. The electrons' responses are plain r²SCAN's. The spectrum is of independent electrons on a finer mesh, with the empty bands raised by HSE06's shift. Tauc's line is fitted where α is 30,000 to 200,000 per cm, and no gap is given where it ends well below the cells' lowest transitions. The index is at 633 nm, from ε∞ in a finite field, with that spectrum's dispersion.", "check_against_measurements": {"summary": "Against measurements on dense films and bulk glasses of oxides and oxynitrides, this method's mean error, and its root-mean-square error in a change, were: density 1% low and 5% (45 cases); Young's modulus 18% low and 21% (29 cases); index 1% high and 3% (34 cases); dielectric constant κ 3% low and 37% (76 cases); Tauc gap 13% low and 23% (31 cases, and 1 with no value). Over amorphous materials of all sorts, they were 1% high and 2% for 50 bond lengths, and 1% high and 13% for 53 coordination numbers. No formation energy or thermal conductivity was compared.", "properties": {"density": {"bar": "met", "least_change_taken_as_resolved": "12%"}, "Young's modulus": {"bar": "missed, with an error in a change of 21% (23% among films), against a bar of 11% and 64% for predicting no change", "least_change_taken_as_resolved": "26%"}, "refractive index": {"bar": "missed, with an error in a change of 4.1% among films, against a bar of 3.5% and 19% for predicting no change", "least_change_taken_as_resolved": "7%"}, "dielectric constant κ": {"bar": "missed, with an error in a change of 37% (45% among films), against a bar of 15% and 90% for predicting no change", "least_change_taken_as_resolved": "57%"}, "Tauc gap": {"bar": "missed, with an error in a change of 23%, against a bar of 9% and 39% for predicting no change", "least_change_taken_as_resolved": "26%"}, "mean bond length": {"bar": "missed, with an error in a change of 2.7% among films, against a bar of 2% and 22% for predicting no change", "least_change_taken_as_resolved": "4%"}, "mean coordination number": {"bar": "missed, with an error in a change of 13% (15% among films), against a bar of 10% and 69% for predicting no change", "least_change_taken_as_resolved": "17%"}}}, "density_g_per_cm3": {"mean": 2.887, "standard_error": 0.042, "cells": 6}, "youngs_modulus_gpa": {"mean": 66.106, "standard_error": 2.569, "cells": 5}, "refractive_index": {"mean": 1.646, "standard_error": 0.011, "cells": 4}, "static_dielectric_constant": {"mean": 6.422, "standard_error": 0.305, "cells": 4}, "tauc_gap_ev": {"mean": 5.812, "standard_error": 0.056, "cells": 4}, "mean_coordination": {"mean": 4.024, "standard_error": 0.025, "cells": 6}, "mean_bond_length_angstrom": {"mean": 1.697, "standard_error": 0.006, "cells": 6}, "formation_energy_ev_per_atom": {"mean": -2.916, "standard_error": 0.006, "cells": 6}, "reuss_lower_bound_on_youngs_modulus_gpa": 55.454, "neighbours": {"B": {"O": {"number": 3.073, "median_distance_angstrom": 1.371}}, "O": {"B": {"number": 0.793, "median_distance_angstrom": 1.371}, "Si": {"number": 0.71, "median_distance_angstrom": 1.62}, "Zr": {"number": 0.769, "median_distance_angstrom": 2.103}}, "Si": {"O": {"number": 4.0, "median_distance_angstrom": 1.62}}, "Zr": {"O": {"number": 5.958, "median_distance_angstrom": 2.103}}}, "spectrum": {"note": "Near and below the gap it includes the defect states that so fast a quench leaves.", "photon_energy_ev": [4.8, 5.3, 5.8, 6.3, 6.8, 7.3, 7.8, 8.3, 8.8], "epsilon_2": [0.0, 0.0, 0.023, 0.204, 0.712, 1.283, 1.759, 1.799, 1.693]}, "notes_on_the_results": {"remarks": ["Cell 2 gave no elastic constants. They came out unstable, which this method's noise can cause.", "HSE06's highest filled and lowest empty levels at Γ, which may be a defect's, lie 5.49, 5.86, 5.66, 5.85 eV apart in the cells. It puts the six levels on each side of the gap 1.23 eV further apart, on average, than r²SCAN does.", "Tauc's line is fitted to the cells' mean r²SCAN spectrum of independent electrons, raised by that much, where α is 30,000 to 200,000 cm⁻¹. α first reaches 10,000 cm⁻¹ at 6.05 eV and 100,000 cm⁻¹ at 6.75 eV.", "The cells' own indices are 1.650, 1.616, 1.668, 1.650, and those cells' mean density is 2.874 g/cm³."]}, "run_times": ["melt and quench on the learned potential PET-MAD-S 1.6 (with VASP's single points, to correct its pressure), 6 runs (97 atoms): 2,841 to 3,114 s each on 4 vCPUs (Intel Xeon).", "r²SCAN+rVV10 relaxation in VASP, 6 runs (97 atoms): 246 to 377 s each on 16 vCPUs (AMD EPYC, Intel Xeon).", "r²SCAN response to a field in VASP, 4 runs (97 atoms): 883 to 1,540 s each on 16 vCPUs (Intel Xeon).", "r²SCAN response to a field in VASP (again, by damped steps, as the Born charges had missed their sum rule), 3 runs (97 atoms): 1,080 to 2,720 s each on 16 vCPUs (AMD EPYC, Intel Xeon).", "r²SCAN+rVV10 force constants in VASP, 4 runs (97 atoms): 456 to 765 s each on 16 vCPUs (AMD EPYC, Intel Xeon).", "r²SCAN+rVV10 elastic constants in VASP, 5 runs (97 atoms): 722 to 1,010 s each on 16 vCPUs (AMD EPYC, Intel Xeon).", "HSE06 levels in VASP, 4 runs (97 atoms): 101 to 162 s each on 16 vCPUs (AMD EPYC, Intel Xeon).", "r²SCAN optical spectrum in VASP, 4 runs (97 atoms): 413 to 705 s each on 16 vCPUs (AMD EPYC, Intel Xeon).", "r²SCAN+rVV10 elastic constants in VASP, with no result: 1,069 s on 16 vCPUs (AMD EPYC)."]}